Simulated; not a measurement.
{"formula": "ZnGa3", "space_group": "P4/mmm", "property": "Bader charges", "method": {"name": "r²SCAN, with Bader's analysis of the density", "program": "our DFT code", "known_error": "In our tests on over 100 crystals, our DFT code's and VASP's mean charges of an element differed by 0.01 e in the median, and by about 0.3 e at most, in perchlorates, where our DFT code's match a calculation with all the electrons."}, "notes": ["A Bader charge is not an oxidation state: in a salt it's usually smaller, and in an alloy it also counts how the atoms share the space.", "Our own script averages the atoms' charges, and gives any maximum of the density on a bond between two like atoms of a non-metal or metalloid to those atoms.", "Electrons between the atoms, as in an electride, count as an atom's unless the density has a maximum there."], "caution": "The crystal's structure or ground state is in some doubt; see the notes after the results.", "values": {"mean_charges_e": {"Zn": 0.06, "Ga": -0.02}, "mean_basin_volumes_Å3": {"Zn": 16.2, "Ga": 17.8}}, "structure": {"cell": {"a": 5.158, "c": 2.614}, "sites": [["Zn", "1a", 0, 0, 0], ["Ga", "1c", 0.5, 0.5, 0], ["Ga", "2e", 0, 0.5, 0.5]], "relaxed_in": "r²SCAN", "starting_structure": "a calculated one from the Alexandria database"}, "ground_state": {"method": "r²SCAN", "program": "our DFT code", "energy_above_hull_meV_per_atom": 149, "magnetic_order": "none"}, "notes_on_the_results": {"notes": ["The remaining notes are on the crystal's structure and ground state.", "The crystal's relaxation began in space group Pmm2 with 4 atoms in the primitive cell, and ended within 0.03 Å of the higher symmetry of space group P4/mmm.", "Another structure of this formula, one from the Materials Project in space group Pm-3m, lies 20 meV per atom below the crystal."]}, "run_times": {"this_property": ["Our DFT code, r²SCAN single point with Bader charges (4 atoms, 3,000 k-points): 25 s on 4 vCPUs (Intel Xeon)."]}}